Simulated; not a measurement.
{"formula": "PdPtBi", "space_group": "C2/m", "property": "Bader charges", "method": {"name": "r²SCAN, with Bader's analysis of the density", "program": "our DFT code", "known_error": "In our tests on over 100 crystals, our DFT code's and VASP's mean charges of an element differed by 0.01 e in the median, and by about 0.3 e at most, in perchlorates, where our DFT code's match a calculation with all the electrons."}, "notes": ["A Bader charge is not an oxidation state: in a salt it's usually smaller, and in an alloy it also counts how the atoms share the space.", "Our own script averages the atoms' charges, and gives any maximum of the density on a bond between two like atoms of a non-metal or metalloid to those atoms.", "Electrons between the atoms, as in an electride, count as an atom's unless the density has a maximum there.", "The values leave out spin–orbit coupling."], "structure": {"cell": {"a": 9.124, "b": 4.025, "c": 6.864, "beta": 104.48}, "sites": [["Pd", "4i", 0.0955, 0, 0.2046], ["Pt", "4i", 0.3737, 0, 0.076], ["Bi", "4i", 0.1777, 0, 0.6727]], "relaxed_in": "r²SCAN", "starting_structure": "a calculated one from the Alexandria database"}, "values": {"mean_charges_e": {"Pd": -0.17, "Pt": -0.46, "Bi": 0.63}, "mean_basin_volumes_Å3": {"Pd": 17.8, "Pt": 19.4, "Bi": 23.9}}, "ground_state": {"method": "r²SCAN", "program": "our DFT code", "energy_above_hull_meV_per_atom": 43, "magnetic_order": "none"}, "run_times": {"this_property": ["Our DFT code, r²SCAN single point with Bader charges (6 atoms, 784 k-points): 49 s on 4 vCPUs (Intel Xeon)."]}}